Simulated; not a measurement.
{"formula": "C22H38Cl2O8P2Pt", "space_group": "P-1", "property": "orbital make-up of the electronic states", "method": {"name": "r²SCAN+rVV10, with Löwdin's projections of the states", "program": "our DFT code", "known_error": "In our tests on 61 crystals, our DFT code and VASP agreed within 0.05 eV on a centre and 1 point on a share nine times in ten, but another choice of orbitals often changes a share by 10 to 60% of itself, and typically moves a centre by 0.1 eV, or by 0.3 for an early metal's d and 0.7 for a metal's p."}, "notes": ["Our DFT code projects the states on free atoms' orbitals, made orthogonal by Löwdin's method, and our own script averages over energy, so counts and shares are approximate.", "A shell's centre is the mean energy of the middle 80% of its filled states, over all its element's atoms, and its marks are the means around their 10% and 90% points. Its count includes its share of the bonds, so a formally empty shell has one too.", "What a shell has below the lowest energy that is counted, as in the 2s bands of N, O and F, is left out, so its count can be short.", "Energies are from the valence-band top, and states are counted down to −12 eV. A shell may have gaps between its marks, so its centre is a mean and needn't be a level. Weight in a distant band can pull a mark far out, and the centre too.", "The shares of the highest filled and the lowest empty state are means over any states that are degenerate with them. Those within 0.3 eV can differ, since a flatter band nearby can outweigh that state.", "The rest of the states lies in shells that aren't named, such as most elements' outer s, or in no orbital, as between the atoms. Most metals' empty p shells aren't projected on, so their neighbours' counts and shares take in part of that weight.", "These states are calculated without spin–orbit coupling, which would split Pt 5d.", "The remaining notes are on the crystal's structure and ground state.", "In a crystal of molecules, the gap in r²SCAN+rVV10 was typically 35 to 45% narrower than by G₀W₀ in our tests.", "With spin–orbit coupling a gap in r²SCAN+rVV10 is usually too narrow, so it needn't be nearer the real one than the gap without."], "structure": {"cell": {"a": 7.822, "b": 8.03, "c": 11.628, "alpha": 78.2, "beta": 89.2, "gamma": 66.76}, "sites": [["Pt", "1a", 0, 0, 0], ["H", "2i", 0.0009, 0.9703, 0.696], ["H", "2i", 0.0772, 0.3029, 0.5834], ["H", "2i", 0.088, 0.8883, 0.4465], ["H", "2i", 0.1295, 0.6819, 0.7035], ["H", "2i", 0.1576, 0.1958, 0.7336], ["H", "2i", 0.1288, 0.5761, 0.9612], ["H", "2i", 0.1956, 0.5579, 0.588], ["H", "2i", 0.2422, 0.9347, 0.3445], ["H", "2i", 0.2381, 0.3385, 0.0308], ["H", "2i", 0.2871, 0.4459, 0.7355], ["H", "2i", 0.3438, 0.0136, 0.0953], ["H", "2i", 0.3736, 0.4724, 0.9958], ["H", "2i", 0.3921, 0.242, 0.2297], ["H", "2i", 0.4141, 0.278, 0.5409], ["H", "2i", 0.4121, 0.7004, 0.5525], ["H", "2i", 0.4211, 0.1461, 0.9061], ["H", "2i", 0.4866, 0.8993, 0.2302], ["H", "2i", 0.4988, 0.4017, 0.2185], ["H", "2i", 0.4991, 0.8721, 0.5593], ["C", "2i", -0.0021, 0.508, 0.3004], ["C", "2i", 0.0412, 0.3021, 0.6748], ["C", "2i", 0.1152, 0.909, 0.3534], ["C", "2i", 0.1327, 0.739, 0.3091], ["C", "2i", 0.1643, 0.548, 0.6802], ["C", "2i", 0.2119, 0.5185, 0.1463], ["C", "2i", 0.2398, 0.4754, 0.0255], ["C", "2i", 0.3165, 0.4051, 0.3604], ["C", "2i", 0.3698, 0.3829, 0.2365], ["C", "2i", 0.4543, 0.8849, 0.1425], ["C", "2i", 0.4644, 0.2682, 0.4536], ["P", "2i", 0.1855, 0.7586, 0.1503], ["O", "2i", 0.039, 0.5058, 0.1803], ["O", "2i", 0.1506, 0.3731, 0.3788], ["O", "2i", 0.289, 0.5855, 0.3769], ["O", "2i", 0.4006, 0.7315, 0.1534], ["Cl", "2i", 0.2453, 0.8911, 0.8835]], "relaxed_in": "r²SCAN+rVV10", "starting_structure": "a measured one from the Crystallography Open Database"}, "values": {"filled_shells": {"Pt 5d": {"electrons_per_atom": 8.8, "centre_eV": -1.97, "lower_mark_eV": -4.9, "upper_mark_eV": -0.1}, "H 1s": {"electrons_per_atom": 0.7, "centre_eV": -4.93, "lower_mark_eV": -9.0, "upper_mark_eV": -2.9}, "C 2p": {"electrons_per_atom": 2.8, "centre_eV": -5.03, "lower_mark_eV": -8.3, "upper_mark_eV": -2.5}, "P 3p": {"electrons_per_atom": 2.4, "centre_eV": -4.43, "lower_mark_eV": -8.3, "upper_mark_eV": -0.5}, "O 2p": {"electrons_per_atom": 4.4, "centre_eV": -4.02, "lower_mark_eV": -8.8, "upper_mark_eV": -1.0}, "Cl 3p": {"electrons_per_atom": 5.5, "centre_eV": -2.1, "lower_mark_eV": -4.4, "upper_mark_eV": -0.2}}, "shares_within_0.3_eV_of_the_valence_band_top_percent": {"Pt 5d": 45, "Cl 3p": 44, "O 2p": 4, "C 2p": 4, "P 3p": 1, "H 1s": 1, "the rest": 2}, "shares_within_0.3_eV_of_the_conduction_band_bottom_percent": {"Pt 5d": 36, "Cl 3p": 29, "P 3p": 10, "C 2p": 3, "O 2p": 3, "H 1s": 1, "the rest": 17}, "shares_of_the_highest_filled_state_percent": {"Pt 5d": 51, "Cl 3p": 46, "C 2p": 1, "the rest": 1}, "shares_of_the_lowest_empty_state_percent": {"Pt 5d": 36, "Cl 3p": 29, "P 3p": 10, "C 2p": 3, "O 2p": 3, "H 1s": 1, "the rest": 18}}, "ground_state": {"method": "r²SCAN+rVV10", "program": "our DFT code", "energy_above_hull_meV_per_atom": 172, "magnetic_order": "none"}, "run_times": {"this_property": ["Our DFT code, r²SCAN+rVV10 single point with density of states (73 atoms, 48 k-points, 320-point k-mesh for the density of states): 2.2 min on 16 vCPUs (AMD EPYC)."]}}